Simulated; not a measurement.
{"formula": "Rb4Au6S5", "space_group": "P-62c", "property": "Bader charges", "method": {"name": "r²SCAN+rVV10, with Bader's analysis of the density", "program": "our DFT code", "known_error": "In our tests on over 100 crystals, our DFT code's and VASP's mean charges of an element differed by 0.01 e in the median, and by about 0.3 e at most, in perchlorates, where our DFT code's match a calculation with all the electrons."}, "notes": ["Sites are numbered by element in the order of the structure's list, and are given only where an element's atoms differ by 0.05 e or more.", "A Bader charge is not an oxidation state: in a salt it's usually smaller, and in an alloy it also counts how the atoms share the space.", "Our own script averages the atoms' charges, and gives any maximum of the density on a bond between two like atoms of a non-metal or metalloid to those atoms.", "The values leave out spin–orbit coupling.", "The remaining notes are on the crystal's structure and ground state.", "The gap in r²SCAN+rVV10 is typically 20 to 30% too narrow, by our tests.", "With spin–orbit coupling a gap in r²SCAN+rVV10 is usually too narrow, so it needn't be nearer the real one than the gap without."], "caution": "The crystal's structure or ground state is in some doubt; see the notes after the results.", "structure": {"cell": {"a": 9.891, "c": 9.851}, "sites": [["Rb", "2a", 0, 0, 0], ["Rb", "6h", 0.0676, 0.4199, 0.25], ["Au", "12i", 0.1659, 0.7148, 0.5874], ["S", "4f", "1/3", "2/3", 0.0435], ["S", "6h", 0.2615, 0.2301, 0.25]], "relaxed_in": "r²SCAN+rVV10", "starting_structure": "a measured one from the Crystallography Open Database"}, "values": {"mean_charges_e": {"Rb": 0.82, "Au": -0.01, "S": -0.65}, "charges_of_unlike_sites_e": {"S1": -0.55, "S2": -0.71}, "mean_basin_volumes_Å3": {"Rb": 27.2, "Au": 29.1, "S": 26.8}}, "ground_state": {"method": "r²SCAN+rVV10", "program": "our DFT code", "energy_above_hull_meV_per_atom": 0, "magnetic_order": "none"}, "notes_on_the_results": {"notes": ["The remaining notes are on the crystal's structure and ground state.", "Learned potentials relaxed some other structures of this formula and put them higher, and DFT didn't calculate them, so one may still be lower.", "The ground state's band edges weren't searched for again with spin–orbit coupling, so its gap with that may be too wide."]}, "run_times": {"this_property": ["Our DFT code, r²SCAN+rVV10 single point with Bader charges (30 atoms, 4×4×4 k-mesh): 40 s on 16 vCPUs (AMD EPYC)."]}}